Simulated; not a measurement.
{"formula": "LaRhO3", "space_group": "Pnma", "property": "each d shell's own U and V, and the gap and moments with them", "method": {"name": "linear response for U and V in r²SCAN, starting from the crystal as relaxed in r²SCAN", "program": "dft", "settings": {"element": "Rh"}, "run_in": "r²SCAN+U+V", "as_run": ["The DFT code calculated U and V by linear response in r²SCAN, without spin and with no atom moved, and repeated that until they were self-consistent."], "by_quantity": ["band gap: r²SCAN with its own U and V"], "in_general": "U, the repulsion within a d shell, and V, that with the ligands' p shells, come from their occupations' response to shifted levels, self-consistently in r²SCAN, on the ground state's structure and magnetic order. A U belongs to its functional and orbitals, here the 2+ ions'. Gaps missed measured ones by 0.4 eV on average in chlorides, bromides and chalcogenides, and 1 in oxides. MnF₂'s is over 3 eV too narrow. The DFT code calculates the states, their responses and each U and V. Our own scripts take means, gaps and orbitals' shares from its outputs, and the middle of any V that it gives only as a range.", "caveats": ["U and V are calculated, but the orbitals on which they act were chosen here partly for giving gaps nearer to some measured ones, perhaps including this crystal's."]}, "notes": ["The DFT code calculated U and V by linear response in r²SCAN, without spin and with no atom moved, and repeated that until they were self-consistent."], "values": {"mean_U_by_linear_response_in_r²SCAN_in_eV": 5.88, "mean_V_to_the_ligands_by_linear_response_in_r²SCAN_in_eV": 0.99, "band_gap_by_r²SCAN+U+V_in_eV": 2.7, "band_gap_by_r²SCAN+U_with_its_own_U_and_no_V_in_eV": 2.48, "largest_moment_of_an_atom_by_r²SCAN+U+V_in_μB": 0}, "structure": {"cell": {"a": 5.751, "b": 7.904, "c": 5.516}, "sites": [["La", "4c", 0.0616, 0.25, 0.4843], ["Rh", "4a", 0, 0, 0], ["O", "4c", 0.4759, 0.25, 0.5966], ["O", "8d", 0.2004, 0.5493, 0.6951]], "relaxed_in": "r²SCAN", "starting_structure": "a measured one from the Crystallography Open Database"}, "notes_on_the_results": {"notes": ["U: Rh 5.88 eV. V: Rh–O 1.00 eV at 2.05 Å and 0.95 to 1.01 eV at 2.08 Å.", "Raising the d levels of one Rh atom drives electrons out of its shell at 0.227 per eV with the potential held, and at 0.104 once the other electrons have responded. U is roughly the difference of those two rates' reciprocals.", "Occupations of the natural d orbitals, out of 1: Rh, 7.33 electrons, 0.98 × 3, 0.36 × 2 of each spin.", "Band gap: U and V give 2.70 eV, the same U alone gives 2.48 eV, and plain r²SCAN gives 0.84 eV.", "Within 0.3 eV of the k-mesh's band edges, the valence band is 65% O p and 28% Rh d, and the conduction band 76% Rh d and 15% O p. Here d is counted on the 2+ ions' orbitals. So large a U sinks the filled d levels too far: the top came out mostly O p even in oxides whose real top is a 3d shell's, such as LiCoO₂, so this can't show whether the real top is d or p."]}, "run_times": {"this_calculation": ["r²SCAN+U+V self-consistent Hubbard parameters by DFPT with ground states and bands (20 atoms, 2×2×2 k-mesh, 4-point q-mesh): 3.2 min on 16 vCPUs (AMD EPYC)."]}}